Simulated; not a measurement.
{"step": "PtF6* → PtF5* + F*", "covered_by": "I*, 9 in the cell, or 5.7 a nm²", "face": "PtSi(011)", "about": "Part of a network of reactions for the thermal atomic layer deposition of PtSi on itself. The slab was cut from the crystal at rev-vdW-DF2's lattice (a = 5.657, b = 3.626, c = 5.967 Å), and is 8.2 Å thick, with its lowest 50% of atoms held and Si outermost. In rev-vdW-DF2 it had the lowest surface energy of 37 endings of 9 low-index faces that aren't polar, each in its smallest cell, at chemical potentials midway between those of the film's equilibria with its two neighbouring solids. In rev-vdW-DF2's tests of this slab with Cl, CO and an adatom, a finer k-mesh than the energies' moved an energy of adsorption by up to 0.02 eV (1.4%), and more held layers by 0.11 eV (9.7%), where the percentages are of those energies' mean size.", "method": "Plane-wave PAW DFT in our DFT code. rev-vdW-DF2 made the structures and vibrations, from starts that learned potentials proposed, and r²SCAN+rVV10, optB88-vdW and RPBE are single points on those structures. optB88-vdW is close kin to rev-vdW-DF2, so their agreement shows little. RPBE has no dispersion, so it binds large fragments too weakly, to the slab and to each other. A star marks what is adsorbed. Energies are electronic, with no zero-point energy unless they say so. PET-MAD ran with D3 dispersion. The slab is Pt48Si48, with its lowest 48 atoms held, in a cell of 1.58 nm² by 27.5 Å, with a dipole correction. Its k-mesh is 2×2 shifted for structures and 2×2 shifted for energies, which are extrapolated from a Gaussian smearing of 0.2 eV. Each energy had a search for lower electronic states. rev-vdW-DF2's also tested for a magnet, and the other methods have spin only where it found one. In a bond or a structure the slab's atoms are marked (s) and the layer's (l), and z is from the slab's highest atom under the layer alone. Atoms count as bonded within 1.22 times the sum of their covalent radii plus 0.1 Å, and hollows of different stacking aren't told apart. Wavenumbers are with the slab held still, so by the reduced mass the stretch of a bond to one of its atoms is too low, by up to about half where that atom is much the lighter. The layer is held still too, so the stretch of a heavy atom's bond to one of its light atoms can be several times too low. The layer's copies are spectators, and whatever the equation names is added to them. Every structure has that same count, which stay whole on the slab but are arranged anew, and its energy is taken against the layer alone, as its own search arranged it, which needn't be the lowest way. What is added can squeeze the spectators into the rest of a small cell, which can cost more than on a wide face at this coverage. Only a metal atom that is added, bare or in a complex, may bond to spectators, and not if one of its ligands is their like. Any other bond to one counts as another species, and so as another step. Whether such a layer would form, or last at a process's temperature, isn't tested here. Each reactant and product is at its lowest found, in a cell of its own with the whole layer. But PtF6* was sought by landing the free molecule, so a lower form may lie behind a barrier. A path may pass through such a form, and the values still count from the given one.", "the_layer_alone_in_rev-vdW-DF2": {"copies_by_their_bonds": {"I to 1 Si": 8, "I to 2 Pt and 1 Si": 1}, "it_rebuilds_the_face": "It moves atoms of the slab by up to about 0.9 Å."}, "search": "The learned potential PET-MAD began 18 scans and 40 guesses with the bonds half made, tried tops in 112 further arrangements of the spectators, and refined the lowest. DFT tried 4 of its lowest paths, and a lower one may exist. Moves between sites, of the spectators too, are taken to be faster than the step.", "known_errors": ["Against 15 barriers of small molecules on Ru, Rh, Ir and NiAl, derived from measurements (three are those of functionals that match molecular beams, one of them RPBE), the mean absolute error was 0.41 eV (46% of the mean size) in rev-vdW-DF2, 0.50 (55%) in r²SCAN+rVV10, 0.35 (39%) in optB88-vdW and 0.16 (18%) in RPBE. On average rev-vdW-DF2 put the 7 from the gas 0.56 eV (77%) too low, the 5 splittings on the surface 0.29 eV (31%) too low and the 3 recombinations 0.28 eV (22%) too high. In rev-vdW-DF2, 29 differences between them of over 0.2 eV (0.87 on average) were 58% off, and 86% had the right sign. So rev-vdW-DF2 missed our pass mark (0.2 eV and 25%, with differences under 50% off and 85% right in sign). RPBE met it. Trends between faces are barely tested. No measured case had a halogen, a precursor or a large ligand, or was on Mo or a silicide.", "In all 26 whole reactions that were checked against tabulated enthalpies (of metal halides, carbonyls and RuO₄), all four methods put the way from the gaseous precursor to the film too far uphill, by a mean 1.6 to 1.9 eV a molecule (47% to 57% of the mean size). Their spread doesn't show this error, and how it's shared among the steps is unknown.", "That check is of clean faces. Among spectators only two values were checked, water's binding among O on Ru and CO's barrier to burning among O on Rh (with 0.44 of a layer, against the measured 0.5), and the mean absolute error was 0.18 eV (20% of the mean size) in rev-vdW-DF2, 0.33 (37%) in r²SCAN+rVV10, 0.18 (21%) in optB88-vdW and 0.27 (30%) in RPBE. These are too few for a pass.", "A lower arrangement may exist. A fragment that is no step's reactant has seldom had such a start.", "Of 161 random states and tops on covered faces, a search twice as long from another seed found one lower by over 0.1 eV for 29 (18%), by 1.12 eV at most, and only a higher one for 25. It found one for 1 of the 2 that had none.", "In 14 random cases with no spin in the narrower cells, VASP's r²SCAN+rVV10 gave the saddles' heights over their two ends within 0.008 eV of this program's on average (1.0% of their mean size), and 0.04 eV at worst."], "outcome": "On the lowest proposed path DFT found no saddle, and its start relaxed straight to the products. The top is no stationary point: DFT relaxed it with its reacting coordinates held where PET-MAD's path was highest, and with springs on any other bond within the adsorbate that was about to part.", "in_rev-vdW-DF2": {"apart": {"PtF6*": "it lies clear of the slab"}, "along_the_path": {"top": {"eV_against_the_top_on_the_structures_mesh": 0.0, "parting_Pt1–F2_Å": 2.45, "bonded": "F to 1 Si (×2)"}, "after": {"eV_against_the_top_on_the_structures_mesh": -1.22, "parting_Pt1–F2_Å": 3.5, "bonded": "F to 1 Si (×2)"}}, "at_the_top": {"bonds_to_the_slab_Å": {"F2–Si(s)": [1.63], "F7–Si(s)": [1.65]}, "own_bonds_Å": {"Pt1–F3": 2.02, "Pt1–F4": 1.93, "Pt1–F5": 1.93, "Pt1–F6": 2.02, "Pt1–F7": 2.26}, "bader_charge_e": -2.42, "bader_charges_e": {"Pt1": 1.54, "F2": -0.84, "F3": -0.63, "F4": -0.53, "F5": -0.57, "F6": -0.57, "F7": -0.83}, "work_function_eV": {"the_layer_alone": 4.97, "with_it": 5.91}, "moment_of_the_cell_μB": 0.82, "wavenumbers_cm-1": "77i 31 39 71 81 105 119 151 158 180 187 211 221 245 254 387 458 517 556 573 583", "to_the_nearest_spectators_Å": ["F6–I(l) 2.75", "F5–I(l) 3.22", "F4–I(l) 3.25"], "structure_Å": "Pt1 0.00 0.00 2.37; F2 0.50 -2.02 1.08; F3 -1.41 0.10 0.93; F4 -0.92 -1.48 3.21; F5 1.45 -0.13 3.64; F6 -0.41 1.90 2.91; F7 1.22 1.40 1.09; Si(s) 0.23 -2.04 -0.53; Si(s) 1.42 1.35 -0.55; I(l) -1.83 3.37 1.07; I(l) 4.12 -0.74 1.95; I(l) -2.43 -4.08 1.98"}}, "notes": ["PtF6* is bound differently on the clean face (F to 1 Si (×2)), so the two faces' values are of unlike states.", "Past the top further bonds part, to give PtF4* + 2 F*, so the path doesn't end at the equation's products.", "Where a top lies below the reactants or the products, the barrier is only the rise to the higher of those."], "doubts": ["The barrier to getting through the layer from the gas has no estimate here, and may be what limits this step.", "Some of these results are doubtful; see the notes after them."], "notes_on_the_results": {"doubts": ["PtF6*, with the layer, moves an atom of the slab by about 0.84 Å, so it doesn't simply lie on the face as that was cut.", "PtF6* has no bond to the surface, but a Bader charge of -1.40 e in rev-vdW-DF2. The energy of such a transfer of charge depends on the cell's area, and these functionals tend to overstate it.", "In rev-vdW-DF2 5 of 6 starts of PtF6* didn't stay as they were. The lowest of those became PtF4* + 2 F*, 2.86 eV below the given state, which may be short-lived.", "In rev-vdW-DF2 1 of 4 starts of PtF6* on the clean face didn't stay as they were. The lowest of those became Pt* + 6 F*, 9.68 eV below the given state, which may be short-lived.", "On PET-MAD 42 of 112 starts of PtF6* on the clean face broke up, so it may split as it lands. Its state is only the lowest that stayed whole.", "The top, with the layer, moves an atom of the slab by about 0.87 Å, so it doesn't simply lie on the face as that was cut.", "Another path has a saddle in rev-vdW-DF2, at +0.28 eV from this top."]}, "run_times": ["a search for a fragment's layers with the learned potential PET-MAD (116 atoms): 3,617 s on 16 vCPUs (AMD EPYC).", "anneals by molecular dynamics, and relaxations with a learned potential, and not DFT (105 atoms): 71 s on one shared H100.", "relaxations with a learned potential, and not DFT (105 atoms): 2 s on one shared H100.", "rev-vdW-DF2 relaxation of a slab in our DFT code, 5 runs (105 atoms): 130 to 270 s each on 16 vCPUs (AMD EPYC).", "rev-vdW-DF2 single point on a slab in our DFT code, with a search for lower electronic states, 4 runs (105 to 112 atoms): 48 to 447 s each on 16 vCPUs (AMD EPYC, Intel Xeon).", "a search for a fragment's poses with the learned potential PET-MAD (103 atoms): 960 s on 16 vCPUs (AMD EPYC).", "a search for a step's saddles with the learned potential PET-MAD, 2 runs (103 to 112 atoms): 1,660 to 2,039 s each on 16 vCPUs (AMD EPYC, Intel Xeon).", "a search for a fragment's poses among spectators with the learned potential PET-MAD (112 atoms): 876 s on 16 vCPUs (Intel Xeon).", "rev-vdW-DF2 search for a saddle and its ends in our DFT code, with the learned potential PET-MAD choosing the steps (112 atoms): 4,762 s on 16 vCPUs (AMD EPYC).", "r²SCAN+rVV10 single point on a slab in our DFT code, with a search for lower electronic states, 2 runs (105 to 112 atoms): 158 to 1,331 s each on 16 vCPUs (AMD EPYC, Intel Xeon).", "optB88-vdW single point on a slab in our DFT code, with a search for lower electronic states, 2 runs (105 to 112 atoms): 52 to 399 s each on 16 vCPUs (AMD EPYC).", "RPBE single point on a slab in our DFT code, with a search for lower electronic states, 2 runs (105 to 112 atoms): 36 to 600 s each on 16 vCPUs (AMD EPYC, Intel Xeon).", "rev-vdW-DF2 force constants of an adsorbate by finite differences in our DFT code, 2 runs (112 atoms): 955 to 1,011 s each on 16 vCPUs (AMD EPYC)."]}